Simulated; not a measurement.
{"film": "amorphous Ga–Zn oxide (Ga:Zn = 1:2)", "defect": "an oxygen vacancy", "method": "Plane-wave PAW DFT in VASP 6.6.1, with the potentials In_d, Ga_d_GW, Zn, O and H, at 450 eV, in a periodic amorphous cell of about 72 metal atoms, made self-consistent at the one k-point (¼, ¼, ¼). Each run begins with a rough one in PBEsol, which in a charged cell gives a BRMIX warning, as it starts from neutral atoms. Every run is a single point at a structure that r²SCAN relaxed in our DFT code, in a cell that a learned potential had quenched. A defect's structure is a minimum from a search about one site. It needn't be the lowest there, nor its charge the stable one. The cell has one defect for about 100 O, and a uniform background cancels any charge. Its O are matched to the perfect film's by the least movement, which also names any vacant site, and a distance from the defect is from the nearest of that site and its H. r²SCAN and LAK are meta-GGAs, and HSE06 is a screened hybrid. A shift is a core electron's binding energy, as XPS sees it, less its element's mean in the perfect cell. An initial-state shift has no hole, and is that of the depth of r²SCAN's 1s level, for the metals too. A shift with the hole comes from the cost in total energy of taking an electron from one atom's O 1s, In 3d, Ga 2p or Zn 2p shell and out of the cell, while the valence electrons relax, without spin, and the atoms and the other core electrons are held. That cost less the 1s level's depth is set against its mean over eight O, or two atoms of that metal, drawn at random from the perfect cell, and the difference is added to the initial-state shift. A defect's cell is aligned with the perfect one on the levels of the half of the atoms that lie furthest from the defect. The atoms described are any hydroxyl's O, the nearest metal to any H on metal and, where electrons are trapped, the nearby metal or pair of metals whose spheres gain most s electrons in r²SCAN. Beside an H, those must also match the metals that hold the electrons in our DFT code. If that leaves no O or no metal, the most changed one is added, which is that within 4 Å whose 1s level the defect moves most, up or down. In, Ga and Zn count as bonded to O within 2.65, 2.35 and 2.5 Å, and to H within 2.45, 2.2 and 2.25, and H to O within 1.3.", "film's_making": "The film is modelled by 7 cubic, periodic and stoichiometric cells of 156 atoms, with no surface and no hydrogen of their own. A learned potential cooled each from a melt, at 30 K/ps from 1,900 to 700 K, at no pressure. Most compositions were cooled more slowly, but those like this one then tend to crystallise. 1 more of this film's cells was dropped for beginning to crystallise. r²SCAN relaxed the cells to zero pressure, though a cube keeps a shear stress of about 1 GPa, and aged them: it put a vacancy (neutral, and +2) or a proton at each O, or a hydride beside each metal atom, relaxed, undid that and relaxed again, and kept any form that was over 0.04 eV lower with no O–O or metal–metal bond. A wider search can still find lower ones. A sputtered or ALD film isn't made so, and its structure may differ.", "known_errors": "An initial-state shift can have the wrong sign beside a defect: in our first 450 or so defects, r²SCAN's hole added 0.4 to 1.0 eV at a hydroxyl, and took 0.3 to 1.0 eV from a metal with trapped electrons, 0.2 ± 0.1 from a hydride's metal and 0.1 ± 0.2 from an O beside a vacancy. Beside a charged defect that was alone, with no free carriers, the shifts would be roughly 0.2 eV higher for each positive charge and lower for each negative one, which can be 100% of them, and that isn't added. The few drawn atoms leave the zero of the shifts with a hole unsure by about 0.04 eV, or 8% of a shift of 0.5 eV. In five defects' cells, a cutoff of 600 eV or four k-points moved r²SCAN's shifts by at most 0.01 eV, or 2% of their mean size. Between gases, such shifts were within about 5% of those of PySCF with all electrons, though each metal had only two or three gases. No larger cell was tried, and no second code has repeated a film.", "lab_check": "Against hydroxyls' measured O 1s shifts in eight crystalline hydroxides and oxyhydroxides, r²SCAN's were 14% (0.16 eV) off on average, mostly too small, which passes our bar of 25%. LAK's and HSE06's were 12% off. In amorphous InGaZnO₄, ZnGa₂O₄ and ZnAl₂O₄, seven separations of O 1s from a metal's line, less the same in that metal's own oxide, were 92% (0.23 eV) off in r²SCAN, which misses that bar, though the sources themselves scatter by 0.1 to 0.3 eV. The shifts of metal–metal bonds in GaSe and InSe had the right sign and were 33% too small, but are too few for a test. No shift at a vacancy or a hydride was checked.", "series": "XPS shifts: oxygen vacancies in amorphous Ga–Zn oxide (Ga:Zn = 1:2)", "cell": {"name": "cell 1, site 108", "atoms_with_no_defect": "Ga24 Zn48 O84", "side_Å": 12.56, "film's_density_g/cm³": 5.14}, "charge": "0", "metals_about_the_vacant_site_in_the_perfect_film": "GaZn2", "atoms_within_4_Å_of_the_defect_or_described_below,_by_their_numbers_in_this_cell,_xyz_in_Å": "the vacant site: 0.00 0.00 0.00; Ga 6: -1.43 -0.31 -0.19; Zn 24: 0.41 1.39 -0.74; Zn 52: 1.79 -0.78 -0.52; O 154: -2.01 0.72 1.44; O 112: 1.85 0.56 -1.96; O 127: -2.01 -1.96 0.55; O 100: 1.97 2.26 0.26; Ga 22: -0.83 0.59 2.90; O 80: -1.07 -2.25 -2.05; O 131: -0.61 3.15 0.77; O 147: -2.89 0.02 -1.60; O 110: 0.73 1.53 2.89; O 138: 1.89 -2.48 -1.33; O 139: -0.53 -1.26 3.11; O 142: 3.36 -0.35 0.58; O 84: -0.21 2.84 -1.95; O 79: 1.44 -2.76 1.65; Zn 37: -0.57 -3.27 1.28; Ga 12: -2.36 2.49 0.98; O 130: -0.52 0.49 -3.68; Zn 36: -1.76 -0.92 -3.20; Zn 41: 1.10 3.15 1.80; Ga 18: 1.27 0.05 -3.64; Ga 19: 3.55 1.54 0.94", "atoms": [{"line": "O 1s of atom 112", "is": "the most changed O within 4 Å", "neighbours_(and_how_many_O_each_metal_has)": "Ga at 1.85 Å (4 O), Zn at 1.97 Å (3 O), Zn at 2.06 Å (3 O), Zn at 2.09 Å (5 O)", "from_the_defect_Å": 2.75, "in_the_perfect_film": "Ga at 1.84 Å (4 O), Zn at 2.03 Å (5 O), Zn at 2.04 Å (5 O), Zn at 2.04 Å (4 O)", "moved_from_there_Å": 0.08, "initial-state_shift_in_r²SCAN_eV": -0.2, "of_which_the_change_from_the_perfect_film_eV": 0.25, "shift_with_the_hole_eV": {"r²SCAN": -0.37, "LAK": -0.4, "HSE06": -0.4}}, {"line": "Ga 2p of atom 6", "is": "a metal with a share of the trapped electrons", "neighbours": "O at 1.90, 2.01 and 2.06 Å; nearest metal Zn at 2.57 Å", "from_the_defect_Å": 1.47, "in_the_perfect_film": "O at 1.81, 1.84, 1.92 and 1.94 Å; nearest metal Zn at 3.01 Å", "moved_from_there_Å": 0.36, "s_electrons_gained_in_r²SCAN": 0.12, "initial-state_shift_in_r²SCAN_eV": 0.45, "of_which_the_change_from_the_perfect_film_eV": 0.22, "shift_with_the_hole_eV": {"r²SCAN": -0.04, "LAK": -0.01, "HSE06": -0.04}}, {"line": "Zn 2p of atom 24", "is": "a metal with a share of the trapped electrons", "neighbours": "O at 1.99, 2.04 and 2.06 Å; nearest metal Ga at 2.57 Å", "from_the_defect_Å": 1.63, "in_the_perfect_film": "O at 1.94, 1.94, 1.99, 2.03 and 2.45 Å; nearest metal Zn at 2.69 Å", "moved_from_there_Å": 0.34, "s_electrons_gained_in_r²SCAN": 0.05, "initial-state_shift_in_r²SCAN_eV": 0.66, "of_which_the_change_from_the_perfect_film_eV": 1.06, "shift_with_the_hole_eV": {"r²SCAN": 0.05, "LAK": 0.03, "HSE06": -0.02}}], "other_atoms_within_4_Å": {"columns": "the atom (and its neighbours), its distance from the defect in Å, its initial-state shift in r²SCAN, and the change in that from the perfect film, in eV", "rows": ["Zn 52 (3 O, was 4 O) 2.01 0.52 0.90", "O 154 (Ga3) 2.58 0.40 -0.18", "O 127 (GaZn3) 2.86 0.21 -0.03", "O 100 (GaZn3) 3.01 -0.02 0.06", "Ga 22 (4 O) 3.08 0.03 -0.14", "O 80 (Zn3) 3.23 -0.69 -0.05", "O 131 (Ga2Zn, was Ga2Zn2) 3.30 -0.09 -0.10", "O 147 (Ga2Zn2) 3.31 0.58 -0.24", "O 110 (Ga2Zn) 3.35 0.24 0.02", "O 138 (Zn4) 3.39 -0.29 0.15", "O 139 (Ga2Zn) 3.40 0.20 -0.09", "O 142 (GaZn3) 3.43 0.30 0.15", "O 84 (Ga2Zn) 3.45 0.06 -0.02", "O 79 (Zn4) 3.53 -0.08 0.12", "Zn 37 (4 O) 3.55 0.28 -0.01", "Ga 12 (4 O) 3.57 -0.19 -0.09", "O 130 (Ga2Zn) 3.75 0.35 -0.03", "Zn 36 (4 O) 3.77 0.11 -0.12", "Zn 41 (4 O) 3.79 0.39 -0.01", "Ga 18 (4 O) 3.85 -0.01 0.07", "Ga 19 (4 O) 3.98 -0.05 0.11"]}, "initial-state_shifts_in_r²SCAN_of_the_cell's_83_O": {"mean_change_from_the_perfect_film_of_the_14_within_4_Å_eV": 0.0, "greatest_eV": {"here": 0.98, "at_the_same_sites_in_the_perfect_film": 1.04}, "number_over_+0.8_eV": {"here": 2, "at_the_same_sites_in_the_perfect_film": 3}}, "mean_seconds_for_one_hole_on_16_vCPUs,_with_the_last_two_starting_from_r²SCAN's_orbitals": {"the start in PBEsol": 255, "r²SCAN": 311, "LAK": 423, "HSE06": 2388}, "run_times": ["r²SCAN ground state, with core levels and field gradients, in VASP, 2 runs (155 to 156 atoms): 458 to 595 s each on 16 vCPUs (AMD EPYC).", "single points with a core hole in r²SCAN, then LAK, then HSE06, in VASP, 3 runs (155 atoms): 2,984 to 4,038 s each on 16 vCPUs (AMD EPYC, Intel Xeon).", "LAK ground state, with core levels and field gradients, in VASP (155 atoms): 656 s on 16 vCPUs (AMD EPYC).", "HSE06 ground state, with core levels and field gradients, in VASP (155 atoms): 2,225 s on 16 vCPUs (Intel Xeon)."]}